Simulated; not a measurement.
{"formula": "MgGaAlSe4", "space_group": "I-4", "property": "second-order optical susceptibility", "method": {"name": "r²SCAN perturbation theory to third order, for the electrons at low frequency with the ions held, on the structure from r²SCAN+rVV10", "program": "The DFT code, with our own scripts for the figures over directions", "known_error": "In our tests on 17 crystals with gaps over 1.5 eV in r²SCAN, a main entry was typically 15% from the one measured with infrared light and at worst 3 times it, in NaNO₂, and small entries were far rougher."}, "notes": ["The response has local fields but no excitons, and keeps r²SCAN's own gap, which is about 2.9 eV on its k-mesh, though a mesh can miss the band edges.", "d is half of χ⁽²⁾, in Voigt's notation with x, y and z along a, b and c. Symmetry, and Kleinman's at low frequency, gives the entries that aren't listed, and all change sign in the inverted crystal.", "A powder's d is Kurtz and Perry's root mean square over orientations, which ignores phase matching. The largest d is a size, without its sign.", "The remaining notes are on the crystal's structure and ground state.", "The gap in r²SCAN+rVV10 is typically 20 to 30% too narrow, by our tests."], "values": {"powder_d_pm_per_V": 14.7, "largest_d_with_pump_and_harmonic_polarised_alike_pm_per_V": 20.0, "light_polarised_for_that_d": "at θ = 55° from z and φ = −42° from x", "d_pm_per_V": {"d14": 17.3, "d31": -1.91}, "refractive_indices_for_light_polarised": {"across c": 2.322, "along c": 2.369}, "miller_ratio_pm_per_V": 0.165}, "structure": {"cell": {"a": 5.729, "c": 10.701}, "sites": [["Mg", "2a", 0, 0, 0], ["Ga", "2b", 0, 0, 0.5], ["Al", "2c", 0, 0.5, 0.25], ["Se", "8g", 0.2335, 0.2419, 0.636]], "relaxed_in": "r²SCAN+rVV10", "starting_structure": "a calculated one, made by putting other elements into a structure from the Materials Project or the Crystallography Open Database and relaxing it with the learned potential PET-OMat"}, "ground_state": {"method": "r²SCAN+rVV10", "program": "dft", "energy_above_hull_meV_per_atom": 1, "magnetic_order": "none"}, "notes_on_the_results": {"notes": ["Miller's ratio is the powder's d over the cube of the mean linear susceptibility. The run bounds its own numerical error at 0.01 pm/V in an entry of d."]}, "run_times": {"this_property": ["r²SCAN DFPT Raman tensors and χ⁽²⁾ with their ground state (7 atoms, 4×4×4 k-mesh, 6×6×6 k-mesh for the density and further k-points of its own for the field's response): 90 s on 16 vCPUs (AMD EPYC)."]}}